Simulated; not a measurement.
{"formula": "DyNbO4", "space_group": "I4_1/a", "property": "point defect", "of": {"defect": "interstitial O"}, "method": {"name": "HSE06 supercell at one k-point, with the atoms held where r²SCAN left them after a search in PBEsol, and corrected for its size", "program": "VASP 6.6.1, with our DFT code for the band gap and the permittivities, and pydefect 0.10.1 for the correction"}, "notes": ["Charges from +2 to −2 were calculated, in a supercell of 60 atoms whose images lie 9.9 Å apart. There, at one mean-value k-point, away from Γ, VASP relaxed 16 defect structures with PBEsol, and then, with r²SCAN, the best at each charge that the defect held. A relaxation stops, often at its first step in the second functional, once it is predicted to gain under 4 meV more in the first or 8 meV in the second, and that gain is counted. One that runs out of steps may have up to 50 meV left. The size correction (after Kumagai and Oba) uses a static permittivity of 14 to 21 by axis.", "Only its likeliest places were calculated, so a lower one may have been missed. Only the nearest neighbours are listed, so longer bonds may be left out.", "In such a compound of Nb, HSE06's gap may be too wide as well as too narrow, and the levels' depths err with it.", "The remaining notes are on the crystal's structure and ground state.", "Dy is calculated as trivalent, with its 4f electrons held in the core, so their moment and levels are left out. Its PAW file is pslibrary's, regenerated with an added f projector that was set by agreement with VASP.", "The gap in r²SCAN is usually too narrow, but the 4f levels that are left out, above all Pr's and Tb's, can really lie inside a wide gap, and make the real one narrower still."], "caution": "Some of these results are doubtful; see the notes after them.", "structure": {"origin_choice": 2, "cell": {"a": 5.191, "c": 10.965}, "sites": [["Dy", "4a", 0, 0.25, 0.125], ["Nb", "4b", 0, 0.25, 0.625], ["O", "16f", 0.1778, 0.0003, 0.2852]], "relaxed_in": "r²SCAN", "starting_structure": "a calculated one from the Materials Project"}, "values": {"host_band_gap_eV": 5.46, "stable_charges": [2, 0, -2], "transition_levels": [{"charges": "+2/0", "above_valence_band_eV": 0.9, "below_conduction_band_eV": 4.56}, {"charges": "0/-2", "above_valence_band_eV": 2.63, "below_conduction_band_eV": 2.83}]}, "ground_state": {"method": "r²SCAN", "program": "our DFT code", "energy_above_hull_meV_per_atom": 0, "magnetic_order_without_4f_moments": "none"}, "notes_on_the_results": {"notes": ["VASP then ran HSE06 on five of the defect's structures and on the perfect cell, with the atoms held. Those are the states that were stable in r²SCAN or might become so, and the hybrid hasn't tested any other charge. The valence-band top is the perfect cell's highest level, moved by r²SCAN's step from its k-point to the true top, and the gap of 5.5 eV is HSE06's by our DFT code. The 4f electrons of Dy are held in the core, so any band edge, level or trapping that they would bring is left out.", "As the Fermi level rises through the gap, the defect's charge goes from +2 to 0, then −2. (+2/0) lies 0.90 eV above the valence-band top and 4.56 eV below the conduction-band bottom. It takes more than one electron at once (negative U), and there the charge +1 lies 0.24 eV higher. (0/−2) lies 2.63 eV above the valence-band top and 2.83 eV below the conduction-band bottom. It takes more than one electron at once (negative U), and there the charge −1 lies 0.25 eV higher.", "Counting from the valence-band top, the study from r²SCAN's energies, in the same gap, has (+2/+1) at 0.83 eV; (+1/0) at 0.93 eV; (0/−2) at 2.54 eV.", "At a charge of −2, it has 2 Nb at 2.07 to 2.11 Å, 4 O at 2.35 to 2.49 Å and 2 Dy at 2.41 to 2.65 Å, and 2 O atoms have moved 0.5 to 0.7 Å away from it. At a charge of 0, it has 1 O at 1.49 Å. At a charge of +2, it has 2 O at 1.47 to 1.52 Å.", "At a charge of +1, HSE06 leaves a force of 2.4 eV/Å, net of any in the perfect cell, on an atom of a localised state that misses being stable by 0.24 eV, so that state might gain up to some tenths of an eV by relaxing.", "Another form of this crystal is 3 meV per atom lower, so this one may be unstable to a distortion that this supercell can't hold."], "on_the_method": {"known_error": "This sort of defect wasn't checked systematically, but donors' levels deeper than 0.1 eV were 0.3 eV from measured ones on average, and anion vacancies' 0.5 eV."}}, "run_times": {"this_property": ["Our DFT code, r²SCAN single point (12 atoms, 75 k-points): 5 s on 4 vCPUs (Intel Xeon).", "Our DFT code, HSE06 single point with band energies (12 atoms, 32 k-points, bands at 3 k-points): 28 s on 16 vCPUs (AMD EPYC).", "Our DFT code, r²SCAN single point with band energies (12 atoms, 128 k-points, bands at 4 k-points): 5 s on 4 vCPUs (Intel Xeon).", "Our DFT code, r²SCAN DFPT Γ-point phonons, permittivity and Born charges with their ground state (12 atoms, 75 k-points): 5.8 min on 4 vCPUs (Intel Xeon 6975P-C).", "pydefect, finite-size charge corrections, 19 runs: 2 to 3 s each on 4 vCPUs (AMD EPYC), summing to 41 s.", "Its runs, timed or not, include those on the perfect crystal, and the semilocal search for the defect's structures."]}}